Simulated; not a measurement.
{"series": "Interstitials at interface 1, in a stack of amorphous SiO₂ between W(110) electrodes with 1.8 more O per nm², by the element", "what_changes": "the element", "about": "These values are gathered from the members' own records, and the series may have further members that aren't given here. A pair of members is compared in the methods that have both. The methods disagree on it if two put it in opposite orders, each by more than any stated margin, and it's otherwise too close to tell if one is within that margin. Signs are counted likewise. A percentage is null where the mean size is within the margin. Agreement between methods doesn't show that they're right.", "quantities": [{"quantity": "the formation energy at the electrode's Fermi level, with atoms from their elements, in eV", "methods_and_checks": ["Plane-wave PAW DFT, with waves that fade out about a cutoff of 510 eV and end at 561, a shifted 2×2×1 k-mesh and 0.2 eV of Gaussian smearing, extrapolated to none. The meta-GGA r²SCAN relaxed all the atoms, and so did the screened hybrid HSE06 for a defect that was put over 3.5 Å into the oxide. The other values, with the meta-GGA LAK's and the GGA PBEsol's, are single points on r²SCAN's structures. Each functional's last run had a search for lower electronic states, and a free spin unless a note says otherwise. A hybrid gives the oxide the widest gap of these, and is the least suited to the metal. Against 10 measured barriers for electrons, in stacks with stoichiometric interfaces, HSE06 was 1.34 eV off on average (42% of their size), mostly too low. That failed our check, as it did no better between like cases than predicting no change. Against 8 measured barriers for electrons, in stacks with oxidised interfaces, HSE06 was 0.80 eV off on average (25% of their size), mostly too low. That failed our check, as it did no better between like cases than predicting no change. A defect's shift of the barrier had the measured sign in 9 of 9 cases in HSE06, as a median over sites, though 7 of those medians were under 0.1 eV. No formation energy or size of a shift was checked. The cell is neutral, so any charge on the defect comes from the electrodes, whose Fermi level sets it. Every value is for this cell's 8.8 × 10¹³ defects per cm², with no correction to a lone defect. Inside the oxide that density favours smaller charges, lowers a positive defect's levels and raises a negative one's. No value has vibrations or temperature. "], "members": [{"member": "F, 1.6 Å from the electrode's outer plane at interface 1", "HSE06": -3.76, "LAK": -4.05, "r²SCAN": -4.02, "PBEsol": -3.79}, {"member": "N, 1.3 Å from the electrode's outer plane at interface 1", "HSE06": -1.56, "LAK": -1.54, "r²SCAN": -1.71, "PBEsol": -1.77}, {"member": "O, 1.2 Å from the electrode's outer plane at interface 1", "HSE06": -4.01, "LAK": -4.12, "r²SCAN": -4.24, "PBEsol": -4.22}], "agreement": {"margin": 0.05, "all methods": {"on_each_member's_sign": {"agree": 3, "disagree": 0}, "on_each_pair's_order": {"agree": 3, "disagree": 0}}, "LAK against HSE06": {"on_each_member's_sign": {"agree": 3, "disagree": 0}, "on_each_pair's_order": {"agree": 3, "disagree": 0}, "mean_difference": -0.127, "mean_absolute_difference_as_percent_of_the_mean_size": 4.5, "mean_absolute_difference_in_changes_between_members_as_percent_of_their_mean_size": 12.7}, "r²SCAN against HSE06": {"on_each_member's_sign": {"agree": 3, "disagree": 0}, "on_each_pair's_order": {"agree": 3, "disagree": 0}, "mean_difference": -0.213, "mean_absolute_difference_as_percent_of_the_mean_size": 6.9, "mean_absolute_difference_in_changes_between_members_as_percent_of_their_mean_size": 4.5}, "PBEsol against HSE06": {"on_each_member's_sign": {"agree": 3, "disagree": 0}, "on_each_pair's_order": {"agree": 3, "disagree": 0}, "mean_difference": -0.15, "mean_absolute_difference_as_percent_of_the_mean_size": 4.8, "mean_absolute_difference_in_changes_between_members_as_percent_of_their_mean_size": 7.3}}}, {"quantity": "the shift of the electron barrier at the nearer interface, in eV", "methods_and_checks": ["Plane-wave PAW DFT, with waves that fade out about a cutoff of 510 eV and end at 561, a shifted 2×2×1 k-mesh and 0.2 eV of Gaussian smearing, extrapolated to none. The meta-GGA r²SCAN relaxed all the atoms, and so did the screened hybrid HSE06 for a defect that was put over 3.5 Å into the oxide. The other values, with the meta-GGA LAK's and the GGA PBEsol's, are single points on r²SCAN's structures. Each functional's last run had a search for lower electronic states, and a free spin unless a note says otherwise. A hybrid gives the oxide the widest gap of these, and is the least suited to the metal. Against 10 measured barriers for electrons, in stacks with stoichiometric interfaces, HSE06 was 1.34 eV off on average (42% of their size), mostly too low. That failed our check, as it did no better between like cases than predicting no change. Against 8 measured barriers for electrons, in stacks with oxidised interfaces, HSE06 was 0.80 eV off on average (25% of their size), mostly too low. That failed our check, as it did no better between like cases than predicting no change. A defect's shift of the barrier had the measured sign in 9 of 9 cases in HSE06, as a median over sites, though 7 of those medians were under 0.1 eV. No formation energy or size of a shift was checked. The cell is neutral, so any charge on the defect comes from the electrodes, whose Fermi level sets it. Every value is for this cell's 8.8 × 10¹³ defects per cm², with no correction to a lone defect. Inside the oxide that density favours smaller charges, lowers a positive defect's levels and raises a negative one's. No value has vibrations or temperature. "], "members": [{"member": "F, 1.6 Å from the electrode's outer plane at interface 1", "HSE06": 0.07, "LAK": 0.07, "r²SCAN": 0.06, "PBEsol": 0.05}, {"member": "N, 1.3 Å from the electrode's outer plane at interface 1", "HSE06": 0.18, "LAK": 0.15, "r²SCAN": 0.15, "PBEsol": 0.14}, {"member": "O, 1.2 Å from the electrode's outer plane at interface 1", "HSE06": 0.09, "LAK": 0.09, "r²SCAN": 0.08, "PBEsol": 0.07}], "agreement": {"margin": 0.02, "all methods": {"on_each_member's_sign": {"agree": 3, "disagree": 0}, "on_each_pair's_order": {"agree": 2, "disagree": 0, "too_close_to_tell": 1}}, "LAK against HSE06": {"on_each_member's_sign": {"agree": 3, "disagree": 0}, "on_each_pair's_order": {"agree": 2, "disagree": 0, "too_close_to_tell": 1}, "mean_difference": -0.01, "mean_absolute_difference_as_percent_of_the_mean_size": 8.8, "mean_absolute_difference_in_changes_between_members_as_percent_of_their_mean_size": 27.3}, "r²SCAN against HSE06": {"on_each_member's_sign": {"agree": 3, "disagree": 0}, "on_each_pair's_order": {"agree": 2, "disagree": 0, "too_close_to_tell": 1}, "mean_difference": -0.0167, "mean_absolute_difference_as_percent_of_the_mean_size": 14.7, "mean_absolute_difference_in_changes_between_members_as_percent_of_their_mean_size": 18.2}, "PBEsol against HSE06": {"on_each_member's_sign": {"agree": 3, "disagree": 0}, "on_each_pair's_order": {"agree": 2, "disagree": 0, "too_close_to_tell": 1}, "mean_difference": -0.0267, "mean_absolute_difference_as_percent_of_the_mean_size": 23.5, "mean_absolute_difference_in_changes_between_members_as_percent_of_their_mean_size": 18.2}}}]}